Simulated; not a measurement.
{"material": "amorphous Ba₀.₈Hf₀.₂O₁.₂ on 4H-SiC", "family": "amorphous insulators on GaN and silicon carbide", "design": {"channel": "4H-SiC", "host": "Ba", "guest": "Hf", "share": 0.2, "nitrogen": 0}, "what": "one cell of amorphous Ba₀.₈Hf₀.₂O₁.₂", "formula": "Ba32Hf8O48", "method": "Quenched from the melt with the learned potential PET-MAD, which also gave the vibrations, and relaxed with its cell in r²SCAN (our DFT code). The gap with vibrations is from one snapshot, so its difference from the gap at rest is noisy. A gap is at Γ. It passes over one filled level for every 20 anions, and up to as many empty ones that are spread over fewer than ten atoms. The optical permittivity is from r²SCAN in VASP.", "check_against_measurements": {"summary": "Barriers for holes were compared with 18 photoemission values from three groups, mostly of simple oxides on GaN. A change of insulator within one group's values was 0.63 eV off, against 1.03 eV for predicting no change, but among the metal oxides alone it was hardly better than predicting no change. Barriers for electrons failed the same check (1.6 eV off, no better than no change), and oxynitrides, the interface's own dipole and the other properties are unchecked.", "properties": {"barrier for holes": {"bar": "missed, with an error in a change of 0.63 eV, where 0.5 was allowed and predicting no change gives 1.03", "least_change_taken_as_resolved": "0.65 eV"}}, "failed": {"barrier for electrons": "an error in a change of 1.63 eV, against a bar of 0.50 and 1.60 for predicting no change"}}, "known_limit": "Against 12 measured cases on GaN and SiC, ten of this method's conduction edges were within about 0.8 eV, as often high as low. MgO's was about 3 eV too low, and that of an oxide of Al and Ti 1.5 eV too high. So a change in the barrier for electrons between insulators was no better than predicting none.", "caveats": ["By our own rule, a cell is partly crystallised if its cations' strongest Bragg peak is over half a perfect crystal's. Glassy ones have 0.15 to 0.4 of it, and some lie between.", "The hybrid's gaps of these glasses can miss those of real films by about 2 eV either way. Silica's is 9.9 eV against a measured 8.9 (Afanas'ev and Stesmans, 2000), and MgO's barriers on GaN are 2.3 eV for holes and 0.1 for electrons, against a measured 1.2 and 2.8 (Supardan and colleagues, 2019)."], "quench_ps": 13.8, "partly_crystallised": false, "gap_ev": {"r2scan": 2.717, "hse06": 3.57, "dielectric_dependent_pbe0": 4.605, "dielectric_dependent_pbe0_with_vibrations": 4.296}, "cations": {"Ba": {"anions_around": 5.25, "median_bond_angstrom": 2.666}, "Hf": {"anions_around": 4.875, "median_bond_angstrom": 2.006}}, "largest_force_left_ev_angstrom": 0.56, "structure_from_learned_potential": {"lattice_angstrom": [[12.68, 0.0, 0.0], [0.0, 12.68, 0.0], [0.0, 0.0, 12.68]], "sites_fractional": [["Ba", 0.1659, 0.7717, 0.7267], ["O", 0.5743, 0.9123, 0.334], ["Ba", 0.2297, 0.7676, 0.2824], ["Ba", 0.1685, 0.2072, 0.6357], ["Hf", 0.0689, 0.589, 0.4424], ["Ba", 0.9594, 0.2835, 0.3207], ["O", 0.0526, 0.2123, 0.4728], ["Hf", 0.572, 0.7578, 0.3202], ["O", 0.2989, 0.1551, 0.4486], ["Ba", 0.8915, 0.1004, 0.5664], ["Ba", 0.7168, 0.0784, 0.2995], ["O", 0.8193, 0.4598, 0.7349], ["Ba", 0.6583, 0.3041, 0.0624], ["O", 0.0269, 0.5935, 0.5933], ["O", 0.4424, 0.0925, 0.9107], ["O", 0.7074, 0.1307, 0.9508], ["Ba", 0.4799, 0.5274, 0.1322], ["O", 0.7496, 0.9544, 0.1269], ["Ba", 0.406, 0.0456, 0.3188], ["Ba", 0.0898, 0.2861, 0.9066], ["O", 0.8583, 0.9535, 0.4293], ["Ba", 0.3407, 0.9211, 0.5802], ["O", 0.0509, 0.2278, 0.1261], ["O", 0.4575, 0.7085, 0.2296], ["O", 0.8806, 0.8777, 0.9351], ["Hf", 0.3134, 0.0422, 0.8408], ["Hf", 0.5178, 0.3027, 0.3035], ["Ba", 0.6765, 0.5863, 0.6075], ["Ba", 0.3849, 0.4209, 0.7964], ["Hf", 0.6733, 0.2971, 0.4942], ["O", 0.0873, 0.9169, 0.2398], ["Hf", 0.8001, 0.8255, 0.796], ["Ba", 0.1419, 0.0342, 0.0957], ["O", 0.331, 0.7234, 0.6444], ["O", 0.6133, 0.404, 0.24], ["Ba", 0.6049, 0.0631, 0.7775], ["Ba", 0.0088, 0.9952, 0.8098], ["O", 0.9255, 0.0831, 0.984], ["Ba", 0.3906, 0.5761, 0.5304], ["O", 0.2975, 0.8884, 0.8289], ["O", 0.7702, 0.6803, 0.8641], ["O", 0.6569, 0.5627, 0.0644], ["O", 0.1802, 0.1031, 0.8927], ["O", 0.7496, 0.4369, 0.4849], ["O", 0.5235, 0.5712, 0.7372], ["O", 0.6739, 0.9005, 0.901], ["O", 0.4996, 0.3866, 0.9658], ["Ba", 0.127, 0.0165, 0.4164], ["Ba", 0.7623, 0.52, 0.296], ["O", 0.2895, 0.9012, 0.3927], ["Ba", 0.9275, 0.3964, 0.5771], ["O", 0.5795, 0.1856, 0.4064], ["O", 0.333, 0.0546, 0.132], ["O", 0.8012, 0.2224, 0.4397], ["Hf", 0.7842, 0.9938, 0.9838], ["Hf", 0.9098, 0.214, 0.067], ["O", 0.9526, 0.7846, 0.759], ["O", 0.3783, 0.3476, 0.2519], ["Ba", 0.4381, 0.2188, 0.5749], ["O", 0.8771, 0.3328, 0.975], ["O", 0.7145, 0.713, 0.2695], ["Ba", 0.8051, 0.2617, 0.7982], ["O", 0.2481, 0.3756, 0.9193], ["O", 0.0256, 0.7222, 0.381], ["O", 0.0975, 0.9392, 0.6159], ["O", 0.9859, 0.4724, 0.3835], ["O", 0.816, 0.2176, 0.1867], ["O", 0.9824, 0.2242, 0.7258], ["O", 0.3286, 0.0963, 0.6992], ["Ba", 0.6611, 0.8953, 0.5334], ["Ba", 0.9054, 0.8517, 0.2667], ["O", 0.8114, 0.9812, 0.7308], ["O", 0.6622, 0.2388, 0.6372], ["Ba", 0.2407, 0.3458, 0.402], ["Ba", 0.4761, 0.767, 0.7773], ["Ba", 0.3567, 0.2598, 0.0548], ["Ba", 0.518, 0.0141, 0.0726], ["Ba", 0.9425, 0.8089, 0.5582], ["O", 0.5232, 0.9242, 0.664], ["O", 0.5418, 0.1896, 0.1865], ["O", 0.2191, 0.5706, 0.4125], ["O", 0.5627, 0.7008, 0.4643], ["Ba", 0.6574, 0.5068, 0.8761], ["O", 0.529, 0.3734, 0.4543], ["O", 0.754, 0.7685, 0.651], ["Ba", 0.726, 0.7412, 0.0548], ["Ba", 0.9372, 0.5889, 0.8061], ["O", 0.3025, 0.3653, 0.5993]]}, "structure_after_r2scan": {"lattice_angstrom": [[13.197, -0.287, -0.918], [-0.287, 11.997, 0.117], [-0.918, 0.117, 12.328]], "sites_fractional": [["Ba", 0.1095, 0.7445, 0.7143], ["O", 0.6153, 0.9163, 0.3602], ["Ba", 0.2424, 0.7874, 0.246], ["Ba", 0.1836, 0.2746, 0.652], ["Hf", 0.0497, 0.5894, 0.3958], ["Ba", 0.9324, 0.2412, 0.4128], ["O", 0.1198, 0.2033, 0.4585], ["Hf", 0.5937, 0.7596, 0.3207], ["O", 0.3799, 0.21, 0.3651], ["Ba", 0.9576, 0.0505, 0.6565], ["Ba", 0.7295, 0.0697, 0.2789], ["O", 0.8264, 0.4511, 0.7702], ["Ba", 0.6729, 0.3167, 0.0712], ["O", 0.0274, 0.6264, 0.5452], ["O", 0.4149, 0.0431, 0.9315], ["O", 0.702, 0.1451, 0.9295], ["Ba", 0.4903, 0.5302, 0.1279], ["O", 0.7184, 0.9508, 0.1013], ["Ba", 0.4363, 0.0054, 0.3912], ["Ba", 0.0964, 0.3018, 0.9203], ["O", 0.8957, 0.9777, 0.3681], ["Ba", 0.2991, 0.9135, 0.6205], ["O", 0.0807, 0.2443, 0.1708], ["O", 0.5442, 0.7429, 0.1642], ["O", 0.8477, 0.8373, 0.9813], ["Hf", 0.2726, 0.0413, 0.8647], ["Hf", 0.5024, 0.2856, 0.2897], ["Ba", 0.6355, 0.5474, 0.5121], ["Ba", 0.3619, 0.5188, 0.7751], ["Hf", 0.6825, 0.2697, 0.5123], ["O", 0.102, 0.918, 0.1717], ["Hf", 0.8125, 0.8139, 0.8026], ["Ba", 0.2256, 0.0908, 0.1757], ["O", 0.3337, 0.7178, 0.686], ["O", 0.6065, 0.4041, 0.2377], ["Ba", 0.5417, 0.0822, 0.7918], ["Ba", 0.0355, 0.9305, 0.9562], ["O", 0.9111, 0.0748, 0.0424], ["Ba", 0.3459, 0.615, 0.506], ["O", 0.1935, 0.9026, 0.8413], ["O", 0.719, 0.6799, 0.8312], ["O", 0.7456, 0.5331, 0.061], ["O", 0.1969, 0.1234, 0.9608], ["O", 0.7781, 0.3979, 0.4833], ["O", 0.5227, 0.5551, 0.6671], ["O", 0.6653, 0.9097, 0.8526], ["O", 0.5047, 0.4273, 0.9457], ["Ba", 0.0972, 0.997, 0.4103], ["Ba", 0.7966, 0.5056, 0.2757], ["O", 0.2649, 0.893, 0.4179], ["Ba", 0.933, 0.4475, 0.6249], ["O", 0.6096, 0.1683, 0.3978], ["O", 0.3574, 0.9463, 0.2008], ["O", 0.8008, 0.1634, 0.5517], ["Hf", 0.7701, 0.9993, 0.9628], ["Hf", 0.9367, 0.2246, 0.1091], ["O", 0.9498, 0.7507, 0.8148], ["O", 0.3877, 0.3657, 0.1923], ["Ba", 0.4295, 0.275, 0.5619], ["O", 0.9127, 0.3331, 0.9904], ["O", 0.7181, 0.6787, 0.3639], ["Ba", 0.819, 0.2393, 0.7944], ["O", 0.2466, 0.3828, 0.8577], ["O", 0.947, 0.6782, 0.3046], ["O", 0.0603, 0.9025, 0.5867], ["O", 0.9935, 0.4384, 0.3813], ["O", 0.8395, 0.2502, 0.2115], ["O", 0.0066, 0.2567, 0.7244], ["O", 0.2957, 0.1131, 0.726], ["Ba", 0.6735, 0.9909, 0.5627], ["Ba", 0.916, 0.8669, 0.1937], ["O", 0.8587, 0.9906, 0.8167], ["O", 0.6318, 0.247, 0.6573], ["Ba", 0.2069, 0.3504, 0.3402], ["Ba", 0.5478, 0.7659, 0.705], ["Ba", 0.3831, 0.2763, 0.0015], ["Ba", 0.5075, 0.9681, 0.1051], ["Ba", 0.8828, 0.7906, 0.4837], ["O", 0.4941, 0.9644, 0.6182], ["O", 0.527, 0.1834, 0.1683], ["O", 0.1879, 0.5894, 0.3535], ["O", 0.5031, 0.688, 0.4139], ["Ba", 0.6417, 0.4719, 0.8113], ["O", 0.5522, 0.3656, 0.451], ["O", 0.766, 0.8243, 0.6395], ["Ba", 0.6804, 0.7324, 0.0235], ["Ba", 0.8844, 0.5557, 0.9412], ["O", 0.2992, 0.418, 0.5705]]}, "run_times": ["r²SCAN and HSE06 on the channel's crystal in our DFT code (8 atoms): 8 s on 16 vCPUs (Intel Xeon).", "melt, quench and vibrations of the glass with PET-MAD, 6 runs (88 atoms): 1,099 to 1,543 s each on 4 vCPUs (AMD EPYC, Intel Xeon).", "r²SCAN relaxation of the glass in our DFT code, 6 runs (88 atoms): 592 to 990 s each on 16 vCPUs (AMD EPYC).", "levels of the glass in our DFT code, once with HSE06 and twice with dielectric-dependent PBE0, 6 runs (88 atoms): 307 to 771 s each on 16 vCPUs (AMD EPYC, Intel Xeon).", "melt and quench of the insulator on the channel with PET-MAD, 10 runs (268 atoms): 663 to 1,991 s each on 16 vCPUs (AMD EPYC, Intel Xeon).", "r²SCAN relaxation of the stack in our DFT code, 10 runs (364 atoms): 347 to 569 s each on 16 vCPUs (AMD EPYC, Intel Xeon)."]}